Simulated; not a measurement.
{"formula": "Y6SbP2Se3", "space_group": "C2/m", "property": "orbital make-up of the electronic states", "method": {"name": "r²SCAN, with Löwdin's projections of the states", "program": "our DFT code", "known_error": "In our tests on 61 crystals, our DFT code and VASP agreed within 0.05 eV on a centre and 1 point on a share nine times in ten, but another choice of orbitals often changes a share by 10 to 60% of itself, and typically moves a centre by 0.1 eV, or by 0.3 for an early metal's d and 0.7 for a metal's p."}, "notes": ["Our DFT code projects the states on free atoms' orbitals, made orthogonal by Löwdin's method, and our own script averages over energy, so counts and shares are approximate.", "A shell's centre is the mean energy of the middle 80% of its filled states, over all its element's atoms, and its marks are the means around their 10% and 90% points. Its count includes its share of the bonds, so a formally empty shell has one too.", "Energies are from the Fermi level, and states are counted down to −17 eV. A shell may have gaps between its marks, so its centre is a mean and needn't be a level. Weight in a distant band can pull a mark far out, and the centre too.", "Densities of states are of both spins, and are converged to about 5%, except beside narrow peaks and in dips. Those at the Fermi level are averaged over about 0.1 eV, so beside a steep edge they take in its tail.", "The rest of the states lies in shells that aren't named, such as most elements' outer s, or in no orbital, as between the atoms. Most metals' empty p shells aren't projected on, so their neighbours' counts and shares take in part of that weight.", "The d shell of Y is wide enough to take in part of the neighbours' states, so its weight in the filled states and at the Fermi level can be too high.", "These states are calculated without spin–orbit coupling, which would split Sb 5p and Se 4p."], "values": {"filled_shells": {"Y 4d": {"electrons_per_atom": 2.1, "centre_eV": null, "lower_mark_eV": null, "upper_mark_eV": -0.4}, "Sb 5s": {"electrons_per_atom": 1.5, "centre_eV": -9.94, "lower_mark_eV": -10.2, "upper_mark_eV": -9.0}, "Sb 5p": {"electrons_per_atom": 3.9, "centre_eV": -2.9, "lower_mark_eV": -4.6, "upper_mark_eV": -2.0}, "P 3p": {"electrons_per_atom": 4.0, "centre_eV": -3.44, "lower_mark_eV": -4.6, "upper_mark_eV": -2.7}, "Se 4p": {"electrons_per_atom": 4.7, "centre_eV": -4.71, "lower_mark_eV": -5.7, "upper_mark_eV": -3.4}}, "states_at_the_fermi_level_per_eV_per_atom": 0.31, "mean_states_per_eV_per_atom_in_ranges_from_the_fermi_level": {"−1.5 to 0 eV": 0.17, "−0.3 to 0 eV": 0.32, "0 to 0.3 eV": 0.29, "0 to 1.5 eV": 0.5}, "shares_at_the_fermi_level_percent": {"Y 4d": 84, "Se 4p": 5, "Sb 5p": 3, "P 3p": 2, "the rest": 6}, "states_at_the_fermi_level_per_eV_per_atom_of_its_element": {"Y 4d": 0.53, "Sb 5s": 0.005, "Sb 5p": 0.11, "P 3p": 0.046, "Se 4p": 0.067}}, "structure": {"cell": {"a": 17.971, "b": 4.092, "c": 8.28, "beta": 103.37}, "sites": [["Y", "4i", 0.1719, 0, 0.1085], ["Y", "4i", 0.1734, 0, 0.5728], ["Y", "4i", 0.4912, 0, 0.7366], ["Sb", "2a", 0, 0, 0], ["P", "4i", 0.3321, 0, 0.663], ["Se", "2c", 0, 0, 0.5], ["Se", "4i", 0.3363, 0, 0.1659]], "relaxed_in": "r²SCAN", "starting_structure": "a calculated one from the Alexandria database"}, "ground_state": {"method": "r²SCAN", "program": "our DFT code", "energy_above_hull_meV_per_atom": 25, "magnetic_order": "none"}, "notes_on_the_results": {"notes": ["Part of Y 4d lies far down, among the s bands, which pull its lower mark down to −9.5 eV, and can pull its centre too, which comes out at −3.61 eV, so neither is given as a value.", "Within 1.5 eV of the Fermi level the density of states, per eV and atom and averaged over about 0.1 eV, is highest (0.76) at the upper end of that range. Within 1.5 eV of the Fermi level it is lowest (0.033) at −1.40 eV."]}, "run_times": {"this_property": ["Our DFT code, r²SCAN single point with density of states (12 atoms, 405 k-points, 2,312-point k-mesh for the density of states): 2.5 min on 16 vCPUs (AMD EPYC)."]}}